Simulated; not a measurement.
{"formula": "Ag2SnTe2Se", "space_group": "Cmc2_1", "property": "point defect", "of": {"defect": "V on Sn's site"}, "method": {"name": "DD-RSH-CAM supercell at one k-point, with the atoms held where r²SCAN+rVV10 left them after a search in PBEsol, and corrected for its size", "program": "VASP 6.6.1, with our DFT code for the band gap and the permittivities, and pydefect 0.10.1 for the correction", "known_error": "Only four levels of V to Ni in semiconductors were checked, which were 0.5 eV from measured ones on average and up to 1.2."}, "notes": ["Those differ slightly, which adds to the error of any difference between the runs, and can by itself fail a check.", "The remaining notes are on the crystal's structure and ground state.", "The ground state's two gaps alone don't show whether spin–orbit coupling has inverted the bands.", "r²SCAN+rVV10 puts Cu's and Ag's filled d levels too high, so such a compound's gap is typically 0.6 to 1.1 eV too narrow, and can close."], "caution": "Some of these results are doubtful; see the notes after them.", "structure": {"cell": {"a": 13.449, "b": 7.629, "c": 7.246}, "sites": [["Ag", "8b", 0.1559, 0.1683, 0], ["Sn", "4a", 0, 0.3402, 0.494], ["Te", "8b", 0.1681, 0.1746, 0.379], ["Se", "4a", 0, 0.3385, 0.8631]], "relaxed_in": "r²SCAN+rVV10", "starting_structure": "a calculated one from the Alexandria database"}, "values": {"stable_charges": null, "transition_levels": null}, "ground_state": {"method": "r²SCAN+rVV10", "program": "our DFT code", "energy_above_hull_meV_per_atom": 58, "magnetic_order": "none"}, "notes_on_the_results": {"notes": ["Charges from +1 to −1 were calculated, in a supercell of 48 atoms whose images lie 10.5 Å apart. There, at one mean-value k-point, away from Γ, VASP relaxed 17 defect structures with PBEsol, and then, with r²SCAN+rVV10, the best at each charge that the defect held. A relaxation stops, often at its first step in the second functional, once it is predicted to gain under 4 meV more in the first or 8 meV in the second, and that gain is counted. One that runs out of steps may have up to 50 meV left. The size correction (after Kumagai and Oba) uses a static permittivity of 12.0 to 14.3 by axis, from our DFT code's perturbation theory with r²SCAN. That functional gives this crystal a direct gap of only 0.20 eV, so the permittivity is a rough one, from a coarse k-mesh that avoids the points of high symmetry.", "VASP then ran DD-RSH-CAM on four of the defect's structures and on the perfect cell, with the atoms held. Those are the states that were stable in r²SCAN or might become so, with any other spin that lay lowest in PBEsol but that neither of the two could hold, and the hybrid hasn't tested any other charge. The valence-band top is the perfect cell's highest level, moved by r²SCAN's step from its k-point to the true top, and the gap of 0.7 eV is DD-RSH-CAM's by our DFT code. These values leave out spin–orbit coupling, which narrows the ground state's gap by 0.09 eV. DD-RSH-CAM's share of exact exchange falls from 100% at short range to 8% at long range, which is the inverse of the crystal's electronic permittivity, and is half way between at 0.4 Å.", "Its levels in DD-RSH-CAM aren't settled, since not every run finished soundly.", "Counting from the valence-band top, the study from r²SCAN+rVV10's energies, in HSE06's gap of 0.5 eV, has (0/−1) at 0.49 eV. That puts (0/−1) 0.04 eV below HSE06's conduction-band bottom.", "These further numbers aren't settled. By DD-RSH-CAM's own states, at 0 and −1, (0/−1) lies 0.01 eV above the valence-band top. The energy of so spread a hole depends on the cell. At its one k-point, the perfect crystal's highest filled level lies 0.15 eV below the valence-band top, and the hole gains up to 0.13 eV by exchange with itself."]}, "run_times": {"this_property": ["Our DFT code, r²SCAN DFPT permittivity and Born charges with their ground state (12 atoms, 5×5×5 k-mesh, 576-point k-mesh for the density and further k-points of its own for the field's response): 3.0 min on 16 vCPUs (AMD EPYC).", "Our DFT code, RPA@r²SCAN dielectric matrix at one q-point with its ground state (12 atoms, 2 k-points, 1,551 empty bands, 150 eV screening cutoff): 53 s on 16 vCPUs (AMD EPYC).", "Our DFT code, DD-RSH-CAM single point, 2 runs (12 atoms, 48 k-points): 4.8 to 6.0 min each on 16 vCPUs (AMD EPYC).", "Our DFT code, DD-RSH-CAM's screened stand-in single point with band energies, 2 runs (12 atoms, 48 k-points): 4.7 min (bands at 2 k-points) and 6.0 min (bands at 4 k-points) on 16 vCPUs (AMD EPYC).", "Our DFT code, r²SCAN single point, 2 runs (12 atoms): 32 s (36 k-points) and 43 s (5×5×5 k-mesh) on 4 vCPUs (Intel Xeon).", "Our DFT code, r²SCAN single point with band energies, 2 runs (12 atoms, 72 k-points): 37 s (bands at 11 k-points) and 3.5 min (bands at 76 k-points) on 4 vCPUs.", "Our DFT code, HSE06 single point with band energies, 2 runs (12 atoms, 48 k-points): 4.6 min (bands at 2 k-points) and 5.1 min (bands at 4 k-points) on 16 vCPUs (AMD EPYC).", "Our DFT code, HSE06 single point (12 atoms, 48 k-points): 3.4 min on 16 vCPUs (AMD EPYC).", "Our DFT code, r²SCAN single point with band energies (12 atoms, 64 k-points, bands at 4 k-points): 21 s on 4 vCPUs (AMD EPYC).", "Our DFT code, r²SCAN DFPT permittivity and Born charges with their ground state (12 atoms, 3×3×3 k-mesh): 3.4 min on 16 vCPUs (AMD EPYC).", "Our DFT code, r²SCAN DFPT Γ-point phonons with their ground state (12 atoms, 3×3×3 k-mesh): 40 min on 16 vCPUs (AMD EPYC).", "pydefect, finite-size charge corrections, 19 runs: 2 to 3 s each on 4 vCPUs (AMD EPYC), summing to 39 s.", "Its runs, timed or not, include those on the perfect crystal, and the semilocal search for the defect's structures."]}}